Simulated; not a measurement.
{"film": "Mo", "face": "Mo(321)", "precursor": "Mo(PhEt)2", "co_reactants": ["O3"], "abbreviations": {"PhEt": "ethylbenzene, C8H10"}, "about": "A calculated cycle of thermal atomic layer deposition (ALD), in growth on one face of the film itself, so it says nothing of nucleation on another material. Its values are calculated, and use a measurement only where they say so. The precursor and the process may never have been tried, and volatility wasn't calculated. * marks an adsorbed species, (g) a gas and (s) a solid. Formulas show which atoms are joined, and no multiple bonds.", "caveat": "In rev-vdW-DF2's tests of this slab with Cl, CO and an adatom, a finer k-mesh than the energies' moved an energy of adsorption by up to 0.02 eV (0.9%), a wider cell (where the site was the same) by 0.010 eV (0.5%), and more held layers by 0.007 eV (0.4%), where the percentages are of those energies' mean size.", "series": ["Thermal ALD on Mo(321) with O3, in which the metal's precursor changes", "Thermal ALD on Mo(321) from Mo(PhEt)2, in which the co-reactant changes", "Thermal ALD from Mo(PhEt)2 and O3, in which the film or its face changes"], "conditions": "Mo(PhEt)2 at 10 Pa for 2 s, then O3 at 100 Pa for 10 s, each followed by 5 s in vacuum.", "method": {"slab": "The slab was cut from the crystal at rev-vdW-DF2's lattice (a = 3.149 Å), and is 8.2 Å thick, with its lowest 45% of atoms held. It has narrow (110) terraces, between close-packed steps.", "dft": "Plane-wave PAW DFT in our DFT code. Each adsorbed fragment and each step was calculated alone on a slab about 11 to 14 Å wide. Learned potentials proposed poses and paths, and rev-vdW-DF2 gave the structures and the adsorbates' harmonic vibrations. r²SCAN+rVV10, optB88-vdW and RPBE are single points on those. optB88-vdW is close kin to rev-vdW-DF2, so their agreement shows little. RPBE has no dispersion, and can leave a molecule unbound on those structures, which acts as a false barrier to its landing, so its kinetics means little for bulky precursors.", "network": "The steps were listed by rule: the loss of each ligand, the scissions of small fragments, chosen transfers of H and of ligands, and the ways to volatile products. A step outside that list may be faster. A metal complex or silane that any of our cycles doses is taken only in the pose in which it lands, even where a step makes it on the face. Some have a form that is lower by 0.2 to about 2 eV, so such a step can be far too slow. A larger ligand breaks down only by the one or two routes that a rough search with the learned potential PET-MAD found easiest, and takes H in one order. That choice matters: for one Ru precursor, adding other cycles' carbon fragments cut the growth 7 to 600 times, and the precursor's own deposition thousands of times.", "rates": "Harmonic transition-state theory, on the adsorbates' own modes less a saddle's lowest, with those under 50 cm⁻¹ raised to that, and ideal gases with their full entropy. There's no tunnelling, and equivalent paths count once. Diffusion and a molecule's landing in its adsorbed state are assumed to have no barrier. An atom joins or leaves a solid, with no barrier, as a bare adatom. On a flat face a lone one usually lies well above the solid, so the last ligand may leave more easily at a real step or island. A metal atom can also do so with one of the face's O, as at a kink, and in a further run with one halogen. Either can give etching, which may or may not be real. Where DFT's layers of a compound film's own elements, or of Al or Zn, gather into islands, atoms also pass straight between those and the solids, which can speed etching as well as growth, though a step's values are a lone adatom's. Other atoms first have to leave theirs.", "simulation": "Our own mean-field rate equations, with 15 sites a nm² and nothing fitted to measurements, ran from the clean face for up to 100 cycles. Residues can go on building up for thousands, so even a growth that isn't marked as still changing may later fall, or stop. By-products never return, one with a metal, Si or B but no C or H leaves no faster than its vapour pressure in that functional allows (where it isn't also a reactant, and the calculated solids and 100 Pa of O2 can make it up; RPBE's is often many powers of ten above the others', and can give false etching), and the face keeps its structure. In a cycle, residues stay on top and block the face, and a solid that their chemical potentials favour is only noted. The precursor was also run by itself, on the steps that all its cycles on this face share, and once more with its metal's carbides, nitrides, oxides and phosphides free to grow and one atomic layer of the film within reach. Any carbon of its own can also become graphite, with no barrier, in a third such run, and in no other. In those three its own O, and its N except on a nitride, are crowded as its other fragments are. No other solid has a surface of its own, so the model can miss the growth of an oxide that ends a real window. The cycles ended sooner only where they repeated exactly, or were very slow to integrate. Any others are marked as still changing if their deposit varied by over 5% plus 0.005 atoms a nm² in the last 30, unless they swing. A swing's mean can depend on the time steps. Bare foreign adatoms that are under 1e-20 a site name no solid, unless the face also holds islands of them, or bare carbon chains.", "crowding": "A fragment's binding weakens as in DFT's layers of it, or of one with the same two or more atoms other than H, and steeply beyond the densest, which a small cell can make too sharp for a large ligand. Any other, and NH3, is raised by the layer's spreading pressure times its van der Waals footprint, and if it's volatile by at most its binding. Any attraction in DFT's layers is left out, unless single atoms gather into islands. A gas with a calculated vapour pressure counts as volatile above 1e-4 Pa, a sharp switch that can itself start or stop the growth. Only this cycle's own layers lend their curves, so another cycle on this face may crowd the same fragment differently. A molecule that may lie on top of the layer takes almost no room, so one that evaporates slowly can pile up past a layer. A metal complex's saddle is raised as its reactants are, and any other by the mean of its two sides. There are no hydrogen bonds between unlike species, so NH3 and H2O are hindered too much. In 5678 of our rev-vdW-DF2 calculations of a fragment or a saddle in a layer of another, made after this rule was chosen, the mean rise was 0.52 eV, and 0.80 eV by this rule, whose mean error was 0.50 eV (77% of the rises' mean size). 40% of those layers were of O, CO, Cl or F, and 75% on pure metals. A full layer can jam, since a step's products need their whole size in it, which can give a false lack of growth. Growth can be very sensitive to those sizes: making one residue 7% smaller cut one cycle's a hundredfold, and giving fragments that differ only in H their own sizes, in place of one, moved some onsets by over 200 K, in several functionals alike. The model also assumes that H crowds only H, that bare metal atoms crowd only each other, that a co-reactant's own O, N, halogen, Si, B, Al or Zn species crowd only each other (but for O beside a halide or oxide precursor), and that all the rest crowd each other. In DFT's layers those groups do crowd each other. The assumption stands in for a real layer's defects and for reactions on top of it, so the groups' amounts can add up to more than a real face holds. One further run has a single group. Where a layer was calculated in two cells, and its lone fragment binds more strongly in the wider one than in the narrower, that gain is left out, as is any smaller repulsion."}, "checks_against_measurements": ["This model missed our pass mark against published processes (70% of each outcome right, and temperatures within 50 K, better than guessing their median and 75% in order). So did an earlier version, whose cases guided its changes. It ran at its own doses, on flat faces, and is fitted to no case, but wasn't built blind to any. Growth counted, self-limited or not, at any temperature that the paper tried, unless one foreign solid stayed favoured. The figures are rev-vdW-DF2's. Its new cases are too few for a pass. Of 6 processes that grew the metal, it grew it in 3, but all of those are just old cases with one more dose. In 6 that grew an oxide or a nitride, it grew no metal, but nothing else either. For 7 precursors, its temperatures of decomposition were a mean 219 K from the published ones (42% of the absolute temperature; +162 K with its sign), or 120 K (23%; +40 K) if their carbon can become graphite, against 85 K for guessing their median. Many of the published ones are only upper bounds, and one is disputed. On the old cases, which are no test of the changes, it grew the metal in 19 of the 24 that did (RPBE in 4, and rev-vdW-DF2 in 2 if every adsorbate crowds every other), and wrongly in 3 of the 11 that didn't. It was off by 78 K (16%; +58 K) in 18 lowest reported temperatures of growth, against 47 K for guessing, and by 267 K (50%; +255 K) in 8 of decomposition, or 126 K (24%; +37 K) with graphite, against 86 K. Temperatures outside 50 to 650 °C count as those ends, and without graphite 9 of the 15 precursors didn't decompose below 650 °C. Most of the processes that grew the metal burn the ligands of Ru, Rh or Ir, and none confirms the model's growth from a chloride, or of a silicide or an aluminide.", "The model also missed our pass mark on published processes for Co, Cu, Ni, Pt, W and four nitrides, with no silicide or aluminide among them. They were listed beforehand, but the model was then changed after runs on closely related cycles, and a few weren't calculated. In rev-vdW-DF2 it grew the metal in 13 of 15 that did (7 if every adsorbate crowds every other, and 4 in RPBE), though two of those were only a Cu precursor's own decomposition. The count stayed at 13 until more of nitrogen's steps were added, which made it 14, but that came after these results had been seen, so the gain is no test. It grew the metal in just 2 of 12 more that had been set aside as poorer tests. It grew a conducting nitride in 2 of 10 that did, and only from 450 °C. Of 28 that gave an oxide, another nitride or nothing, it wrongly grew the conductor in 11 (4 with that crowding), and nothing in 14. With O₂ or O₃ as the only co-reactant, all 12 processes of Co, Cu, Ni and W really gave oxides, but it gave the metal in 7. It was off by a mean 122 K (23% of the absolute temperature; +89 K with its sign) in 11 lowest reported temperatures of growth, most of all on the nitrides, against 79 K for guessing their median. In 11 temperatures of decomposition, many only bounds and none on Cu or Ni, it was off by 264 K (51%; +264 K), or 135 K (26%; +84 K) with graphite, against 66 K. Those figures count as 650 °C the 2 that didn't grow below that, and the 7 that didn't decompose (1 with graphite).", "Against the tabulated enthalpies of 26 whole reactions of 12 precursors (halides, carbonyls and RuO₄), for each molecule of precursor, the mean absolute error was 1.57 eV (47% of the mean size) in rev-vdW-DF2, 1.59 (47%) in r²SCAN+rVV10, 1.94 (57%) in optB88-vdW and 1.76 (52%) in RPBE. Every one was too far uphill in every method, so the methods' spread doesn't show this error. VASP repeated three of them in all but RPBE, and was a further 0.05 to 0.36 eV uphill (2% to 13% of the error). In rev-vdW-DF2, 93 differences between them of over 0.3 eV (5.1 on average) were 15% off, and 95% had the right sign. So rev-vdW-DF2 missed our pass mark (0.5 eV and 15%). For 3 that burn two precursors' ligands, the mean absolute error was 5.53 eV (8.9% of the mean size) in rev-vdW-DF2, 4.46 (7.1%) in r²SCAN+rVV10, 5.67 (9.1%) in optB88-vdW and 4.88 (7.8%) in RPBE. So rev-vdW-DF2 missed our pass mark (the same).", "Against 15 barriers of small molecules on Ru, Rh, Ir and NiAl, derived from measurements (three are those of functionals that match molecular beams, one of them RPBE), the mean absolute error was 0.41 eV (46% of the mean size) in rev-vdW-DF2, 0.50 (55%) in r²SCAN+rVV10, 0.35 (39%) in optB88-vdW and 0.16 (18%) in RPBE. On average rev-vdW-DF2 put the 7 from the gas 0.56 eV (77%) too low, the 5 splittings on the surface 0.29 eV (31%) too low and the 3 recombinations 0.28 eV (22%) too high. In rev-vdW-DF2, 29 differences between them of over 0.2 eV (0.87 on average) were 58% off, and 86% had the right sign. So rev-vdW-DF2 missed our pass mark (0.2 eV and 25%, with differences under 50% off and 85% right in sign). RPBE met it. Trends between faces are barely tested. No measured case had a halogen, a precursor or a large ligand, or was on Mo or a silicide.", "Against 9 binding energies of H, O and small molecules on Ru, Rh and Ir, derived from measurements, the mean absolute error was 0.33 eV (29% of the mean size) in rev-vdW-DF2, 0.49 (43%) in r²SCAN+rVV10, 0.33 (29%) in optB88-vdW and 0.29 (25%) in RPBE. In rev-vdW-DF2, all of them were too strong. RPBE's error is mostly that of NH₃ and two alkanes, which it binds too weakly or not at all. In rev-vdW-DF2, 7 differences between them of over 0.2 eV (0.61 on average) were 25% off, and 100% had the right sign. So rev-vdW-DF2 missed our pass mark (0.2 eV and 25%, with differences under 50% off and 85% right in sign). Trends between faces are barely tested. No measured case had a halogen, a precursor or a large ligand, or was on Mo or a compound."], "this_network": {"fragments": 79, "steps": {"with a saddle": 138, "with no saddle on their lowest proposed path": 3, "with an estimated top": 1, "dropped, since a fragment of theirs falls apart by itself": 1}, "layers": 11}, "how_steps_are_given": "All are for the bare face, and count from reactants that lie apart, so crowding changes them. A rate is the constant times each reactant's coverage, and a landing's is for one site at its dose's pressure. The bonds and the prefactor are rev-vdW-DF2's, and the prefactor goes with the electronic barrier at 300 °C. The lists of fastest steps rank only scissions, chosen transfers and desorption, and not additions or most other reverse steps, which may be faster.", "cycle": {"simulation": "rev-vdW-DF2's at 375 °C", "outcome": "self-limited growth", "its last cycle's balance for each Mo atom, to two figures, without traces but with side reactions, which an endless supply of gas can make huge": "Mo(PhEt)2(g) + 910000 O3(g) → Mo(s) + 1.5 PhEt(g) + 0.36 cyclo[C(CHCH2)CHCHCHCHCH](g) + 0.72 CO2(g) + 0.21 CO(g) + 0.94 H2(g) + 1.4e+06 O2(g)", "doubt": "On a real face they may stay, or react in another way.", "route": "One closed route along that cycle's net flows, for one unit of Mo. Others run beside it, so its net reaction needn't be the balance. On balance this route takes up no O3.", "net": {"reaction": "Mo(PhEt)2(g) → Mo(s) + 2 PhEt(g)", "electronic energy, and free energy at 200, 300 and 400 °C with each gas at 1 bar, in eV": {"rev-vdW-DF2": [-1.35, -2.31, -2.52, -2.72], "r²SCAN+rVV10": [-1.34, -2.31, -2.51, -2.71], "optB88-vdW": [-1.43, -2.4, -2.6, -2.8], "RPBE": [-1.84, -2.81, -3.01, -3.21]}, "agreement": "The functionals agree on the sign at 300 °C, where they differ by up to 0.50 eV, or 19% of its mean size.", "by_other_methods": {"about": "Enthalpy at 298 K, partly from measurement. The gases and the solid's free atoms are in each method, in Gaussians, with rev-vdW-DF2's vibrations. The atoms condense by their elements' measured enthalpies of sublimation (CRC Handbook, 2000), and a compound forms from its elements in rev-vdW-DF2. It has no spin–orbit coupling, whose lowering of a heavy atom would put deposition further downhill. No rate or simulation uses it. Against the tabulated enthalpies of 12 reductions of gaseous halides and oxides by H₂, the mean absolute error was 0.46 eV (20% of the mean size) in ωB97M-V, 0.55 (23%) in ωB97M(2) and 0.35 (15%) in CCSD(T). So ωB97M-V missed our pass mark (0.5 eV and 15%). On the 26 reactions by which the slabs' methods were checked, the mean absolute error was 0.72 eV (21% of the mean size) in ωB97M-V, 0.85 (25%) in ωB97M(2) and 0.32 (9.4%) in CCSD(T). On the 3 that burn ligands, the mean absolute error was 1.68 eV (2.7% of the mean size) in ωB97M-V, 1.68 (2.7%) in ωB97M(2) and 0.32 (2.1%) in CCSD(T) (on the 1 that gave a value). No scored case had Rh or Ir.", "enthalpy_at_25_°C_eV": {"CCSD(T)": -1.45, "ωB97M-V": -2.01, "ωB97M(2)": -1.09}}}, "doses": [{"dose": "Mo(PhEt)2", "sum": "Mo(PhEt)2(g) → Mo(s) + 2 PhEt(g)", "steps": [{"step": "Mo(PhEt)2(g) → Mo(PhEt)2*", "rev-vdW-DF2": [-5.75, 0.0, 3.7, 3.6, 3.6], "r²SCAN+rVV10": [-6.38, 0.0, 3.7, 3.6, 3.6], "optB88-vdW": [-5.53, 0.0, 3.7, 3.6, 3.6], "RPBE": [-2.89, 0.0, 3.7, 3.6, 3.6]}, {"step": "Mo(PhEt)2* → Mo(PhEt)* + PhEt*", "rev-vdW-DF2": [-0.47, 0.33, 9.3, 10.0, 10.4], "r²SCAN+rVV10": [-0.58, 0.38, 8.8, 9.6, 10.1], "optB88-vdW": [-0.36, 0.26, 10.0, 10.6, 10.9], "RPBE": [-0.09, 0.27, 9.9, 10.5, 10.9], "bonds_at_the_saddle": "Mo–C 3.25 Å", "log10_prefactor": 12.9}, {"step": "PhEt* → PhEt(g)", "times": "2", "rev-vdW-DF2": [2.62, 2.62, -10.0, -5.0, -1.6], "r²SCAN+rVV10": [3.01, 3.01, -14.1, -8.4, -4.5], "optB88-vdW": [2.41, 2.41, -7.8, -3.2, 0.0], "RPBE": [0.84, 0.84, 9.0, 10.7, 11.8], "log10_prefactor": 18.0}, {"step": "MoO(PhEt)* → MoO* + PhEt*", "rev-vdW-DF2": [0.06, 0.74, 4.3, 5.7, 6.8], "r²SCAN+rVV10": [0.05, 0.82, 3.4, 5.0, 6.2], "optB88-vdW": [0.05, 0.62, 5.5, 6.8, 7.7], "RPBE": [-0.15, 0.52, 6.6, 7.7, 8.4], "bonds_at_the_saddle": "Mo–C 3.21 Å", "log10_prefactor": 12.3}, {"step": "MoO* → Mo(s) + O*, as at a kink, with no saddle by assumption", "reaction_energy_eV": {"rev-vdW-DF2": -0.34, "r²SCAN+rVV10": -0.37, "optB88-vdW": -0.3, "RPBE": -0.28}}, {"step": "Mo(PhEt)* + O* → MoO(PhEt)*", "rev-vdW-DF2": [-0.08, 3.2, 4.9, 6.0], "r²SCAN+rVV10": [-0.07, 0.95, 2.5, 4.3, 5.5], "optB88-vdW": [-0.12, 0.85, 3.5, 5.1, 6.2], "RPBE": [-0.1, 0.79, 4.1, 5.6, 6.7], "bonds_at_the_saddle": "Mo–O 3.13 Å", "log10_prefactor": 12.6}]}]}, "competing_reactions": {"fastest_steps_of_each_reactant_and_ligand": {"Mo(PhEt)2*": [{"step": "Mo(PhEt)2* → Mo(PhEt)* + PhEt*", "values": "as above"}, {"step": "Mo(PhEt)2* → Mo(cyclo[C(CHCH3)CHCHCHCHCH])(PhEt)* + H*", "rev-vdW-DF2": [-0.76, 0.42, 9.4, 9.9, 10.3], "r²SCAN+rVV10": [-0.94, 0.43, 9.2, 9.8, 10.2], "optB88-vdW": [-0.68, 0.51, 8.4, 9.1, 9.6], "RPBE": [-0.1, 0.77, 5.7, 6.8, 7.7], "bonds_at_the_saddle": "C–H 1.57 Å", "log10_prefactor": 13.6}, {"step": "Mo(PhEt)2* + O* → Mo(cyclo[C(CHCH3)CHCHCHCHCH])(PhEt)* + OH*", "rev-vdW-DF2": [0.02, 1.41, -1.0, 1.3, 3.0], "r²SCAN+rVV10": [-0.09, 1.45, -1.4, 1.0, 2.8], "optB88-vdW": [0.1, 1.4, -0.9, 1.4, 3.1], "RPBE": [0.56, 1.76, -4.7, -1.7, 0.5], "bonds_at_the_saddle": "C–H 1.62 Å, H–O 1.08 Å", "log10_prefactor": 13.8}, {"step": "Mo(PhEt)2* → Mo(PhEt)2(g)", "rev-vdW-DF2": [5.75, 5.75, -44.2, -33.4, -25.8], "r²SCAN+rVV10": [6.38, 6.38, -50.9, -38.9, -30.5], "optB88-vdW": [5.53, 5.53, -41.9, -31.5, -24.2], "RPBE": [2.89, 2.89, -13.7, -8.2, -4.4], "log10_prefactor": 17.2}], "PhEt*": [{"step": "PhEt* → cyclo[C(CHCH3)CHCHCHCHCH]* + H*", "rev-vdW-DF2": [-0.94, 0.18, 11.9, 12.1, 12.3], "r²SCAN+rVV10": [-1.07, 0.19, 11.8, 12.0, 12.2], "optB88-vdW": [-0.92, 0.19, 11.9, 12.1, 12.2], "RPBE": [-0.8, 0.29, 10.8, 11.2, 11.5], "bonds_at_the_saddle": "C–H 1.44 Å", "log10_prefactor": 13.7}, {"step": "PhEt* + O* → cyclo[C(CHCH3)CHCHCHCHCH]* + OH*", "rev-vdW-DF2": [-0.16, 1.14, 1.4, 3.3, 4.7], "r²SCAN+rVV10": [1.19, 0.8, 2.9, 4.3], "optB88-vdW": [-0.15, 1.16, 1.2, 3.2, 4.6], "RPBE": [-0.14, 1.26, 0.1, 2.2, 3.8], "bonds_at_the_saddle": "C–H 1.44 Å, H–O 1.20 Å", "log10_prefactor": 13.3}, {"step": "PhEt* → PhEt(g)", "values": "as above"}]}, "the_precursor_alone": {"gases_given_off_less_taken_up_per_nm2": {"H2(g)": 7.8, "Mo(PhEt)2(g)": -0.78}, "left_on_each_nm2": {"C2*": 5.0, "C*": 2.4}, "one_of_its_routes": "Mo(PhEt)2(g) → Mo(s) + 10 H2(g) + 8 C2*", "steps": [{"step": "Mo(PhEt)2(g) → Mo(PhEt)2*", "values": "as above"}, {"step": "Mo(PhEt)2* → Mo(PhEt)* + PhEt*", "values": "as above"}, {"step": "Mo(PhEt)* → Mo(cyclo[C(CHCH3)CHCHCHCHCH])* + H*", "rev-vdW-DF2": [-0.58, 0.34, 10.0, 10.6, 11.0], "r²SCAN+rVV10": [-0.63, 0.43, 9.1, 9.8, 10.4], "optB88-vdW": [-0.69, 0.27, 10.7, 11.2, 11.5], "RPBE": [0.1, 12.5, 12.7, 12.8], "bonds_at_the_saddle": "C–H 1.49 Å", "log10_prefactor": 13.6}, {"step": "Mo(cyclo[C(CHCH3)CHCHCHCHCH])* → Mo* + cyclo[C(CHCH3)CHCHCHCHCH]*", "note": "Its lowest proposed path had no saddle. Any further barrier is the height of a pose on that path over the lowest one.", "rev-vdW-DF2": [-0.19, 10.9, 11.2, 11.4], "r²SCAN+rVV10": [-0.25, 0.2, 11.1, 11.4, 11.6], "optB88-vdW": [-0.11, 0.29, 10.2, 10.6, 10.9], "RPBE": [0.05, 0.45, 8.4, 9.2, 9.7], "log10_prefactor": 13.1}, {"step": "PhEt* → cyclo[C(CHCH3)CHCHCHCHCH]* + H*", "values": "as above"}, {"step": "cyclo[C(CHCH3)CHCHCHCHCH]* → cyclo[C(CHCH2)CHCHCHCHCH]* + H*", "times": "2", "rev-vdW-DF2": [-0.49, 0.36, 10.1, 10.5, 10.9], "r²SCAN+rVV10": [-0.61, 0.34, 10.3, 10.7, 11.0], "optB88-vdW": [-0.43, 0.42, 9.4, 10.0, 10.4], "RPBE": [-0.31, 0.41, 9.5, 10.1, 10.5], "bonds_at_the_saddle": "C–H 1.48 Å", "log10_prefactor": 13.7}, {"step": "cyclo[C(CHCH2)CHCHCHCHCH]* → cyclo[C(CHCH)CHCHCHCHCH]* + H*", "times": "2", "rev-vdW-DF2": [-0.24, 0.84, 6.2, 7.5, 8.4], "r²SCAN+rVV10": [-0.31, 5.8, 7.2, 8.1], "optB88-vdW": [-0.19, 0.97, 4.9, 6.4, 7.4], "RPBE": [-0.16, 1.17, 2.8, 4.6, 5.9], "bonds_at_the_saddle": "C–H 1.72 Å", "log10_prefactor": 14.9}, {"step": "cyclo[C(CHCH)CHCHCHCHCH]* → cyclo[C(CHCH)CCHCHCHCH]* + H*", "times": "2", "rev-vdW-DF2": [-0.2, 0.78, 6.3, 7.4, 8.2], "r²SCAN+rVV10": [-0.21, 0.84, 5.6, 6.9, 7.8], "optB88-vdW": [-0.09, 0.94, 4.6, 6.0, 7.0], "RPBE": [0.13, 1.14, 2.4, 4.3, 5.6], "bonds_at_the_saddle": "C–H 1.62 Å", "log10_prefactor": 14.3}, {"step": "cyclo[C(CHCH)CCHCHCHCH]* → cyclo[C(CHCH)CCCHCHCH]* + H*", "times": "2", "rev-vdW-DF2": [-0.97, 0.15, 12.4, 12.6, 12.7], "r²SCAN+rVV10": [-1.05, 0.16, 12.4, 12.5, 12.7], "optB88-vdW": [-0.99, 0.18, 12.1, 12.3, 12.5], "RPBE": [-1.05, 0.16, 12.4, 12.6, 12.7], "bonds_at_the_saddle": "C–H 1.44 Å", "log10_prefactor": 13.9}, {"step": "cyclo[C(CHCH)CCCHCHCH]* → cyclo[C(CHC)CCCHCHCH]* + H*", "times": "2", "rev-vdW-DF2": [-0.5, 0.44, 9.8, 10.4, 10.9], "r²SCAN+rVV10": [-0.57, 0.49, 9.3, 10.0, 10.6], "optB88-vdW": [-0.52, 0.46, 9.6, 10.3, 10.8], "RPBE": [-0.54, 0.47, 9.5, 10.2, 10.7], "bonds_at_the_saddle": "C–H 1.68 Å", "log10_prefactor": 14.3}, {"step": "cyclo[C(CHC)CCCHCHCH]* → cyclo[C(CC)CCCHCHCH]* + H*", "times": "2", "rev-vdW-DF2": [-0.19, 1.03, 3.6, 5.3, 6.5], "r²SCAN+rVV10": [-0.28, 1.06, 3.2, 5.0, 6.2], "optB88-vdW": [-0.2, 1.04, 3.4, 5.2, 6.4], "RPBE": [-0.18, 1.07, 3.0, 4.9, 6.1], "bonds_at_the_saddle": "C–H 1.68 Å", "log10_prefactor": 14.3}, {"step": "cyclo[C(CC)CCCHCHCH]* → CCHCHCHC(C)CC*", "times": "2", "rev-vdW-DF2": [0.15, 4.9, 6.4, 7.5], "r²SCAN+rVV10": [0.03, 0.86, 5.1, 6.6, 7.7], "optB88-vdW": [0.21, 0.97, 4.0, 5.7, 6.9], "RPBE": [4.9, 6.4, 7.5], "bonds_at_the_saddle": "C–C 2.07 Å", "log10_prefactor": 14.2}, {"step": "CCHCHCHC(C)CC* → CCHCHCHCC* + C2*", "times": "2", "rev-vdW-DF2": [-0.79, 0.34, 9.9, 10.5, 11.0], "r²SCAN+rVV10": [-0.86, 0.36, 9.7, 10.3, 10.8], "optB88-vdW": [-0.79, 0.35, 9.8, 10.4, 10.9], "RPBE": [-0.87, 0.34, 9.8, 10.5, 10.9], "bonds_at_the_saddle": "C–C 1.95 Å", "log10_prefactor": 13.5}, {"step": "CCHCHCHCC* → CCCHCHCC* + H*", "times": "2", "rev-vdW-DF2": [-0.13, 0.95, 4.9, 6.4, 7.4], "r²SCAN+rVV10": [-0.28, 1.01, 4.2, 5.8, 7.0], "optB88-vdW": [-0.16, 1.0, 4.4, 5.9, 7.1], "RPBE": [-0.32, 1.06, 3.7, 5.4, 6.6], "bonds_at_the_saddle": "C–H 1.71 Å", "log10_prefactor": 14.7}, {"step": "CCCHCHCC* → CCCHCCC* + H*", "times": "2", "rev-vdW-DF2": [0.08, 1.0, 3.7, 5.3, 6.5], "r²SCAN+rVV10": [0.0, 1.02, 3.5, 5.2, 6.3], "optB88-vdW": [0.1, 1.1, 2.7, 4.5, 5.7], "RPBE": [0.23, 1.23, 1.3, 3.4, 4.8], "bonds_at_the_saddle": "C–H 1.52 Å", "log10_prefactor": 14.2}, {"step": "CCCHCCC* → CHCCC* + C2*", "times": "2", "rev-vdW-DF2": [-0.64, 0.66, 7.1, 8.1, 8.9], "r²SCAN+rVV10": [-0.7, 0.68, 6.9, 8.0, 8.8], "optB88-vdW": [-0.49, 0.84, 5.2, 6.6, 7.6], "RPBE": [-0.47, 0.85, 5.1, 6.5, 7.5], "bonds_at_the_saddle": "C–C 1.93 Å", "log10_prefactor": 14.0}, {"step": "CHCCC* → CHC* + C2*", "times": "2", "rev-vdW-DF2": [-0.75, 0.38, 9.3, 10.0, 10.5], "r²SCAN+rVV10": [-0.92, 0.38, 9.3, 10.0, 10.5], "optB88-vdW": [-0.83, 0.37, 9.4, 10.1, 10.5], "RPBE": [-0.84, 0.39, 9.2, 9.9, 10.4], "bonds_at_the_saddle": "C–C 1.95 Å", "log10_prefactor": 13.3}, {"step": "CHC* → C2* + H*", "times": "2", "rev-vdW-DF2": [-0.21, 0.73, 6.6, 7.7, 8.6], "r²SCAN+rVV10": [-0.31, 0.73, 6.5, 7.7, 8.5], "optB88-vdW": [-0.24, 0.76, 6.2, 7.4, 8.3], "RPBE": [-0.24, 0.77, 6.1, 7.3, 8.2], "bonds_at_the_saddle": "C–H 1.43 Å", "log10_prefactor": 14.1}, {"step": "2 H* → H2*", "times": "10", "rev-vdW-DF2": [1.09, 1.13, 1.6, 3.8, 5.3], "r²SCAN+rVV10": [1.22, 1.23, 0.1, 2.6, 4.3], "optB88-vdW": [1.1, 1.15, 1.4, 3.6, 5.1], "RPBE": [1.1, 1.13, 1.5, 3.7, 5.2], "bonds_at_the_saddle": "H–H 1.11 Å", "log10_prefactor": 13.7}, {"step": "H2* → H2(g)", "times": "10", "rev-vdW-DF2": [0.44, 0.44, 10.3, 11.0, 11.5], "r²SCAN+rVV10": [0.57, 0.57, 8.9, 9.9, 10.5], "optB88-vdW": [0.41, 0.41, 10.6, 11.3, 11.8], "RPBE": [0.27, 0.27, 12.1, 12.5, 12.8], "log10_prefactor": 14.9}, {"step": "Mo* → Mo(s)", "reaction_energy_eV": {"rev-vdW-DF2": -0.52, "r²SCAN+rVV10": -0.58, "optB88-vdW": -0.5, "RPBE": -0.5}}]}, "by_thermodynamics": {"about": "Each reactant's most favourable overall reaction by itself or with the film, whatever its rate, among the calculated solids and this network's gases, by rev-vdW-DF2's free energy at 300 °C.", "Mo(PhEt)2": {"reaction": "31 Mo(s) + Mo(PhEt)2(g) → 16 Mo2C(s) + 10 H2(g)", "electronic energy, and free energy at 200, 300 and 400 °C with each gas at 1 bar, in eV": {"rev-vdW-DF2": [-8.81, -16.41, -17.45, -18.54], "r²SCAN+rVV10": [-7.02, -14.62, -15.66, -16.75], "optB88-vdW": [-8.04, -15.63, -16.67, -17.76], "RPBE": [-4.61, -12.21, -13.25, -14.34]}, "agreement": "The functionals agree on the sign at 300 °C, where they differ by up to 4.20 eV, or 27% of its mean size."}, "O3": {"reaction": "3/2 Mo(s) + O3(g) → 3/2 MoO2(s)", "electronic energy, and free energy at 200, 300 and 400 °C with each gas at 1 bar, in eV": {"rev-vdW-DF2": [-10.72, -9.65, -9.43, -9.23], "r²SCAN+rVV10": [-11.53, -10.45, -10.24, -10.03], "optB88-vdW": [-11.21, -10.13, -9.92, -9.71], "RPBE": [-9.26, -8.18, -7.97, -7.76]}, "agreement": "The functionals agree on the sign at 300 °C, where they differ by up to 2.27 eV, or 24% of its mean size."}}, "decomposition_in_the_gas": {"method": "Single points in Gaussian bases in our DFT code, on PBE0-D3(BJ) structures, for the single steps that a search with the learned potential OrbMol-v2 found likeliest. Saddles have transition-state theory's rates, and bonds that break without one a ceiling, from rejoining at every collision. The rates are for 10 Pa of the vapour in 100 Pa of N2, and are forward ones alone, so less is lost where the products rejoin. Surfaces, chains and routes of several steps aren't counted, and can be far faster. Against 5 measured rates of silanes' and aluminium alkyls' eliminations at high pressure, the rates were off by a mean factor of 18.1 in ωB97M-V, 19.8 in PBE0-D3(BJ) and 86.0 in r²SCAN-D4. As free-energy barriers, in ωB97M-V, 8 differences between them of over 0.2 eV (0.68 on average) were 29% off, and 100% had the right sign. So ωB97M-V missed our pass mark (tenfold, with differences under 50% off and 85% right in sign). No transition metal's rate was checked, nor the slowing at low pressure. These rates aren't in the simulation.", "Mo(PhEt)2": {"fastest_at_400_°C": "Mo(PhEt)2 → Mo(cyclo[C(CH2)CHCHCHCHCH])(PhEt) + CH3", "log10 of a ceiling on the calculated channels' forward rate per second at 200, 300 and 400 °C": {"ωB97M-V": [-14.9, -8.8, -4.5], "PBE0-D3(BJ)": [-14.3, -8.4, -4.2], "r²SCAN-D4": [-11.4, -6.0, -2.1], "ωB97M(2)": [-17.5, -11.0, -6.4]}}, "O3": {"fastest_at_400_°C": "O3 → O2 + O", "log10 of a ceiling on the calculated channels' forward rate per second at 200, 300 and 400 °C": {"ωB97M-V": [0.5, 1.8, 2.7], "PBE0-D3(BJ)": [0.5, 1.8, 2.7], "r²SCAN-D4": [-1.4, 0.2, 1.4], "ωB97M(2)": [0.3, 1.6, 2.5], "CCSD(T)": [-1.6, 0.1, 1.3]}}}}, "simulated_growth": {"about": "Simulated every 25 °C. Growth is the metal's atoms a nm² in the last cycle, and counts from 0.15. It's unlimited, as in chemical vapour deposition, if it's over 30 or if a dose of the precursor by itself still deposits over a quarter as much after 200 to 1,900 s of it, on the shared steps, which lack any traps or routes that this cycle's add. That deposit may then still be changing, by tenfold or more. What one reactant deposits otherwise is named at about that share, and etching is a net loss of the metal. Such rates assume an endless supply of gas. Self-limited growth needn't be saturated, since the cycle may clear the residues that stop a reactant by itself. A window is where growth is self-limited, the metal's share of the deposit is within 9 at.% of the film's, the precursor doesn't go on depositing with its residues, and no foreign solid is named. One is named only if it's favoured at the end of every dose (in unlimited growth, of the precursor's), among the elements and the incomplete set of compounds, nearly all binary, that were calculated. The face also has to hold over one atom a nm² of each of its foreign elements, even if only in whole ligands, so a solid may be favoured within a window too. Of several, the one that gains most for each of its atoms is named, though another may be more stable. Wherever growth passed those tests as self-limited, up to five cycles were also run with the precursor's dose 100 times as long, and likewise with that of any co-reactant with Al or Zn. The precursor's part of a deposit is its metal, and that co-reactant's is all the rest. Unless that part was then under 4.5 atoms a nm², or under 7.5 times the usual growth, whole runs followed with the dose 10 and 100 times as long, and one that swings gives its mean. A rise from one length to the next is steep if each usual dose's length adds over 0.15 atoms a nm², and over a quarter of the usual growth. Growth doesn't count as self-limited where that part passes 45 atoms a nm² (80 for the precursor on a metal, with a co-reactant of Si or B, or with one of Al or Zn where the precursor alone deposits under 0.15) with or after a steep rise, even if it then levels off. Where the hundredfold dose gave under 45, but over 13.5 and over 22.5 times the usual growth, a dose 1,000 times as long was run too, which counts only if its own rise is steep. All those runs start from the clean face, which a longer dose can poison sooner, so a rise can be missed. All four functionals put every checked deposition from a halide, a carbonyl or RuO4 too far uphill, by about half of its enthalpy's mean size, so a lack of growth, or etching, may be false even where they agree.", "doubt": "With O2 or O3 alone, all 12 checked published processes of Co, Cu, Ni and W gave oxides, which can't grow in these cycles, so the growth of metallic Mo is probably false. In the model all sites are alike, and each fragment and top has the best place that was found, so on this face every site can act as the step's edge, and the terraces have no paths of their own. As the precursor lands, a ligand already lets go of much of its hold on the metal, so its binding includes that, and its first barriers aren't those of the whole molecule. Whether a search finds such a form is partly chance, and can make similar precursors' binding differ by over 2 eV. The precursor's carbon has no sink in the model's main runs, so any that stays shuts the face, and limits the growth by assumption. A lack of deposition by the precursor alone, or a window's upper end, is therefore no sign that it's stable. Only bare C atoms and chains become graphite, so any other fragments can jam the face, and delay that by over 100 K. That rate is an upper bound, and the pressure can be several powers of ten off, so any etching, onset or end of growth there is unsure. Growth counts as self-limited at 500 to 525 °C in RPBE, though it's unlimited at a lower temperature. Only thresholds tell the two apart, so it may still rise in step with the dose. Near or below the simulated amounts of C* and O*, DFT's layers rebuild the face or react, so their saturation is unsure, and a real face may go on reacting. Whether rev-vdW-DF2 has a window rests on which adsorbates are assumed to crowd each other.", "rev-vdW-DF2": {"outcomes": {"50 to 325 °C": "no growth of Mo, with solid MoO2 favoured", "350 to 450 °C": "self-limited growth", "475 to 650 °C": "unlimited growth, with solid MoC favoured"}, "°C": [100, 150, 200, 250, 300], "Mo in a cycle": [0, 0, 0, 0, 0], "Mo from the precursor alone, with no sink for its carbon": [0, 0, 0, 0, 0, 0], "Mo from the precursor alone, if its residues can form solids, and its carbon graphite, with no barrier": [0, 0, 2.3, 120000, 120000], "atoms a nm² in a cycle with longer doses of Mo(PhEt)2": {"350 °C": {"times as long": [1, 10, 100], "Mo": [24, 41]}}, "C left in broken ligands by its first dose": [12], "at_325_°C_where_the_cycles_give_no_growth": {"left_on_each_nm2": {"O*": 22}, "most_limiting_step": "The face is still slowly filling with C, of which the doses remove less than they bring."}}, "r²SCAN+rVV10": {"outcomes": {"50 to 375 °C": "no growth of Mo, with solid MoO2 favoured", "400 °C": "self-limited growth, with solid MoO2 favoured", "425 to 650 °C": "self-limited growth"}, "°C": [100, 150, 200, 250, 300], "Mo in a cycle": [0, 0, 0, 0, 0, 0], "Mo from the precursor alone, with no sink for its carbon": [0, 0, 0.0057, 0, 0, 0, 0], "Mo from the precursor alone, if its residues can form solids, and its carbon graphite, with no barrier": [0, 0], "atoms a nm² in a cycle with longer doses of Mo(PhEt)2": {"400 °C": {"times as long": [1, 10, 100], "Mo": [9.1]}}, "at_375_°C_where_the_cycles_give_no_growth": {"left_on_each_nm2": {"O*": 22}}}, "optB88-vdW": {"outcomes": {"50 to 300 °C": "no growth of Mo, with solid MoO2 favoured", "325 °C": "growth, with solid MoO2 favoured; the deposit rises steeply with a longer dose of Mo(PhEt)2, to several layers", "350 °C": "unlimited growth, with solid MoC favoured", "375 to 575 °C": "unlimited growth, with solid MoC favoured; the precursor by itself deposits more if its residues can form Mo2C", "600 °C": "unlimited growth, with solid MoC favoured; the precursor by itself deposits more if its residues can form MoC", "625 to 650 °C": "unlimited growth, with solid MoC favoured"}, "°C": [100, 150, 200, 250, 300], "Mo in a cycle": [0, 0, 0, 0, 0], "Mo from the precursor alone, with no sink for its carbon": [0, 0.0067, 0, 0, 0, 0, 0], "the same if its residues can form solids": [0, 0.0067, 0, 0, 0, 0], "Mo from the precursor alone, if its residues can form solids, and its carbon graphite, with no barrier": [0, 120000], "atoms a nm² in a cycle with longer doses of Mo(PhEt)2": {"325 °C": {"times as long": [1, 10, 100], "Mo": [160, 980]}}, "C left in broken ligands by its first dose": [17, 12], "at_300_°C_where_the_cycles_give_no_growth": {"left_on_each_nm2": {"O*": 22}, "most_limiting_step": "The face is still slowly filling with C, of which the doses remove less than they bring."}}, "RPBE": {"outcomes": {"50 to 225 °C": "no growth of Mo, with solid Mo4O11 favoured", "250 to 275 °C": "unlimited growth, with solid Mo2C favoured", "300 to 350 °C": "unlimited growth, with solid Mo2C favoured; the precursor by itself deposits more if its residues can form Mo2C", "375 °C": "etching, with solid Mo4O11 favoured; the precursor by itself deposits more if its residues can form Mo2C", "400 °C": "growth, with solid Mo4O11 favoured; the deposit rises steeply with a longer dose of Mo(PhEt)2, to several layers; the precursor by itself deposits more if its residues can form Mo2C", "425 °C": "unlimited growth, with solid Mo4O11 favoured; the precursor by itself deposits more if its residues can form Mo2C", "450 to 475 °C": "no growth of Mo, with solid Mo4O11 favoured; the precursor by itself deposits more if its residues can form Mo2C", "500 to 525 °C": "self-limited growth, with solid Mo4O11 favoured; the precursor by itself deposits more if its residues can form Mo2C", "550 to 575 °C": "unlimited growth, with solid Mo4O11 favoured; the precursor by itself deposits more if its residues can form Mo2C", "600 to 625 °C": "growth, with solid Mo4O11 favoured; the deposit rises steeply with a longer dose of Mo(PhEt)2, to several layers; the precursor by itself deposits more if its residues can form Mo2C", "650 °C": "unlimited growth, with solid Mo2C favoured; the precursor by itself deposits more if its residues can form Mo2C"}, "°C": [100, 150, 200, 250, 300], "Mo in a cycle": [0, 0, 0, 80000], "Mo from the precursor alone, with no sink for its carbon": [0, 0, 0, 0, 0, 0, 0], "the same if its residues can form solids": [0, 0, 0, 0, 34000, 68000, 120000], "Mo from the precursor alone, if its residues can form solids, and its carbon graphite, with no barrier": [0, 150000, 140000, 130000, 120000, 0, 120000], "atoms a nm² in a cycle with longer doses of Mo(PhEt)2": {"400 °C": {"times as long": [1, 10, 100], "Mo": [2800, 71000]}}, "C left in broken ligands by its first dose": [15, 15], "at_225_°C_where_the_cycles_give_no_growth": {"left_on_each_nm2": {"MoO3*": 3.5, "O*": 3.4}, "most_limiting_step": "Mo(PhEt)* → Mo(cyclo[C(CHCH3)CHCHCHCHCH])* + H*, in the dose and purge of Mo(PhEt)2. Its barrier on the bare face is 0.10 eV. Made ten times faster both ways, it raises the growth a few cycles later from 1.4e-06 to 2.2e-06, the most of 1 tried that pile up no residue. Over the last 20 of 200 more cycles the mean growth is 1.7e-06 with that haste, and 4.8e-07 without."}}, "rev-vdW-DF2, if every adsorbate crowds every other": {"50 to 125 °C": "no growth of Mo, with solid MoO2 favoured", "150 to 275 °C": "no growth of Mo, with solid C favoured", "300 to 350 °C": "no growth of Mo, with solid MoO2 favoured", "375 to 575 °C": "no growth of Mo, with solid MoO2 favoured; the precursor by itself deposits more if its residues can form Mo2C", "600 to 625 °C": "no growth of Mo, with solid MoO2 favoured", "650 °C": "no growth of Mo, with solid MoO2 favoured; the precursor by itself deposits more if its residues can form MoC"}}, "one_simulated_cycle": {"about": "Only the largest amounts are given.", "doses": [{"dose": "Mo(PhEt)2", "gases_given_off_less_taken_up": {"PhEt(g)": 25, "cyclo[C(CHCH2)CHCHCHCHCH](g)": 5.9, "CO(g)": 3.5}, "left_after_its_purge": {"C*": 7.0, "C2*": 1.3, "MoO2*": 0.24}}, {"dose": "O3", "gases_given_off_less_taken_up": {"O2(g)": 22000000, "O3(g)": -15000000}, "left_after_its_purge": {"O*": 21, "MoO3*": 0.23}}]}, "simulated_window_up_to_400_°C": {"r²SCAN+rVV10": "none", "optB88-vdW": "none", "RPBE": "none", "rev-vdW-DF2, if every adsorbate crowds every other": "none", "caveat": "Within rev-vdW-DF2's window, a long dose of the precursor by itself favours solid C. It might go on decomposing on that solid, which the model can't show, so a real window may end far lower.", "solids_within_a_cycle": "The model keeps such atoms on top, for another dose to remove, so a real film may be less pure, or that solid.", "self-limited growth, without the window's other conditions": {"r²SCAN+rVV10": "400 °C", "optB88-vdW": "none", "RPBE": "none"}}}